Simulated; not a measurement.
{"formula": "Mg2Mo3O8", "space_group": "P6_3mc", "property": "point defect", "of": {"defect": "Dy on Mg's site", "site": ["Mg", "2b", "1/3", "2/3", 0.3947]}, "method": {"name": "r²SCAN supercell at one k-point, searched from several starting structures in PBEsol, corrected for its size, and set against HSE06's band edges, with the 4f electrons of Dy held in the core, as many as Dy³⁺ has", "program": "VASP 6.6.1, with our DFT code for the band edges and the permittivity, and pydefect 0.10.1 for the correction", "known_error": "This sort of defect wasn't checked systematically, but donors' levels deeper than 0.1 eV were 0.4 eV from measured ones on average, and anion vacancies' 0.6 eV; any level at which the 4f shell of Dy gains or loses an electron is missing, and so is any charge that needs one; formation energies were 0.5 eV off for Schottky and Frenkel pairs, nearly all in halides, and a like calculation of neutral oxygen vacancies was 0.8 eV off."}, "notes": ["Charges from +1 to −1 were calculated, in a supercell of 78 atoms whose images lie 10.0 Å apart. There, at one mean-value k-point, away from Γ, VASP relaxed eleven defect structures with PBEsol, and then, with r²SCAN, the best at each charge that the defect held. A relaxation stops, often at its first step in the second functional, once it is predicted to gain under 4 meV more in the first or 8 meV in the second, and that gain is counted. One that runs out of steps may have up to 50 meV left. The size correction (after Kumagai and Oba) uses a static permittivity of 7 to 21 by axis. Of two sites it is on the one that is lowest at a charge of +1, by 1.19 eV in PBEsol. Its other charges were started only there, and on another site its levels may differ.", "Only the nearest neighbours are listed, so longer bonds may be left out.", "The remaining notes are on the crystal's structure and ground state.", "A real form can lie above another if it is made at high pressure or temperature. DFT can also misrank two forms, as r²SCAN puts rutile above anatase, and hcp Co above bcc."], "caution": "Some of these results are doubtful; see the notes after them.", "structure": {"cell": {"a": 5.752, "c": 10.338}, "sites": [["Mg", "2b", "1/3", "2/3", 0], ["Mg", "2b", "1/3", "2/3", 0.3947], ["Mo", "6c", 0.1826, 0.8174, 0.6799], ["O", "2a", 0, 0, 0.0836], ["O", "2b", "1/3", "2/3", 0.8172], ["O", "6c", 0.1688, 0.8312, 0.2729], ["O", "6c", 0.4836, 0.5164, 0.5492]], "relaxed_in": "r²SCAN", "starting_structure": "a calculated one from the Materials Project"}, "values": {"host_band_gap_eV": 1.9, "stable_charges": [1, 0], "further_charges_may_be_stable": true, "transition_levels": [{"charges": "+1/0", "above_valence_band_eV": null, "below_conduction_band_eV": null}], "formation_energy_with_fermi_level_at_valence_band_top_eV": {"+1": -0.68, "0": null}, "formation_energy_with_fermi_level_in_mid_gap_eV": 0.27, "growth_for_these_energies": {"favours_the_defect": "most", "chemical_potentials_from_elements_at_0_K_eV": {"Dy": -5.66, "Mg": -3.03}, "in_equilibrium_with": ["solid MgO from the Materials Project", "solid MoO₂ from the Materials Project", "solid Dy₅Mo₂O₁₂ from the Materials Project", "solid Dy₄Mo₄O₁₁ from the Materials Project"]}}, "ground_state": {"method": "r²SCAN", "program": "our DFT code", "energy_above_hull_meV_per_atom": 59, "magnetic_order": "none"}, "notes_on_the_results": {"notes": ["Aligned by the mean electrostatic potential, HSE06's valence-band top lies 0.53 eV below r²SCAN's, and its conduction-band bottom 0.33 eV above r²SCAN's, whose gap is 1.05 eV with the supercell's settings. Unless it is said below, a deep level stays put while those edges move, so its depth changes by that edge's shift.", "The level (+1/0) isn't settled: at a charge of 0, the search for a trapped electron found only one that has at most a quarter of its orbital on any one atom, and whose depth this method can't give. Such a carrier can still be a small polaron that one atom shares with its neighbours. By r²SCAN or r²SCAN+rVV10, with the self-interaction taken out, most that we examined had over two thirds of their orbital on seven atoms. It isn't known whether the defect can turn negative.", "At a charge of +1, it has 6 O at 2.17 to 2.29 Å, where Mg had 6 O at 2.07 to 2.19 Å.", "These energies put the crystal 2 meV per atom above its competing phases of other formulas, which is within the functional's error, so it is taken as level with them, which narrows the chemical potentials' range or fixes them.", "The 4f electrons of Dy are held in the core, so any band edge, level or trapping that they would bring is left out. At a charge of −1 the extra electrons spread widely from each of the search's usual starting structures that settled in PBEsol, whose conduction band lies too low. So four distorted starting structures were relaxed again at a k-point where that band lies 0.08 eV higher. None gave a settled structure with those electrons localised in the gap. A DX centre isn't ruled out.", "These further numbers aren't settled. At a charge of 0 the search for a trapped electron found one that is bound by 0.52 eV, but only 22% of it lies on its leading atom. The distortion that traps the electron costs 0.38 eV, so that its light would peak at 1.01 eV.", "These numbers aren't settled, and are only for information. With the Fermi level at the valence-band top, the formation energy came out at 1.09 eV or less at a charge of 0. A bound isn't a run's energy, but that of the next charge with a weakly bound carrier added.", "O₂ is taken as no richer than at 1000 K and 1 bar, and all else is at 0 K. With the Fermi level less than 0.68 eV above the valence-band top its energy is below zero, so it would form until it had pushed the Fermi level back.", "The remaining notes are on the crystal's structure and ground state.", "The crystal lies 59 meV per atom above another structure of this formula, one from our own calculations in space group P6_3mc too but with its atoms arranged differently.", "At its size, the gap in r²SCAN is typically 20 to 40% too narrow, by our tests, and can be under half the real one."]}, "run_times": {"this_property": ["Our DFT code, r²SCAN single point (26 atoms, 48 k-points): 7 s on 4 vCPUs (AMD EPYC).", "Our DFT code, HSE06 single point with band energies (26 atoms, 75 k-points, bands at 2 k-points): 2.0 min on 16 vCPUs (AMD EPYC).", "Our DFT code, r²SCAN single point with band energies (26 atoms, 75 k-points, bands at 4 k-points): 11 s on 4 vCPUs (AMD EPYC).", "Our DFT code, r²SCAN DFPT Γ-point phonons, permittivity and Born charges with their ground state (26 atoms, 108 k-points, further k-points of its own for the field's response): 1.9 min on 16 vCPUs (AMD EPYC).", "pydefect, finite-size charge corrections, 17 runs: 2 to 4 s each on 4 vCPUs (AMD EPYC), summing to 42 s.", "Its runs, timed or not, include those on the perfect crystal, and any on an element, but not those behind its hull of competing phases."]}}